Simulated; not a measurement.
{"title": "Infrared bands before and after a step. Ligand exchange on a hydrogen-ended face, on Si(100)-(2×1), with one H on each dimer atom: MoCl₅ binds at Si–H and loses Cl as HCl", "sort": "ligand exchange on a hydrogen-ended face", "process": "Steps of this sort occur in a precursor's half-cycle of atomic layer deposition. These molecules and this surface are one of many combinations that were calculated for comparison, and need not be a working process.", "equation": "Si–H* + MoCl₅ → Si–MoCl₄* + HCl", "notation": "A star marks what is bound to the surface.", "surface": "Si(100)-(2×1), with one H on each dimer atom", "molecules": ["MoCl₅, molybdenum pentachloride", "HCl, hydrogen chloride"], "series": [{"series": "on several surfaces: MoCl₅ binds at X–H and loses Cl as HCl", "what_changes": "the surface", "here": "Si(100)-(2×1), with one H on each dimer atom"}, {"series": "on Si(100)-(2×1), with one H on each dimer atom: MCl₅ binds at Si–H and loses Cl as HCl", "what_changes": "the central atom M", "here": "Mo"}, {"series": "on Si(100)-(2×1), with one H on each dimer atom: a precursor of Mo binds at Si–H and loses Cl as HCl", "what_changes": "the rest of the precursor", "here": "MoCl₅"}], "method": {"structures": "The slab was cut from the bulk crystal, with 7 atomic layers and an H-capped back. The lowest 2 layers and their H are held. The cell has r²SCAN+rVV10's own lattice constants. This is the flat monohydride, whereas a wafer that was last cleaned in HF is rougher and richer in H. A learned potential (or in a few steps a rule) proposed the step's product, and r²SCAN+rVV10 in our DFT code relaxed it and the surface before the step. Lower forms may exist. The periodic cell is 10.87 by 10.87 Å at 90°, with about 10 Å of vacuum along z. For this record each method relaxed all but the 32 held atoms again, in that same cell, by our quasi-Newton optimiser on VASP's forces, to 0.015 eV/Å unless a doubt says otherwise.", "dft": "Plane-wave PAW DFT in VASP 6.6.1, with a cutoff of 520 eV, a 2×2 mesh of k-points shifted from Γ by 0.5 and 0.5 of a step, Gaussian smearing of 0.01 eV, a dipole correction, and no spin unless a note says so. A value is r²SCAN+rVV10's unless it names another method.", "vibrations": "Each method's force constants are from central differences of its forces, at ±0.03 Å, or ±0.015 Å for an H on C, N, O, F or another H. Only the atoms whose positions are listed move: the added and the reacting groups, some other groups whose bond to H the step stretches, shortens or turns, and some of the atoms that hold them. The others are held in place, and atoms that a translation of the slab relates share their constants.", "bands": "A band gathers nearby modes with one assignment, and gives their summed intensity and their mean wavenumber, weighted by the intensities of r²SCAN+rVV10's modes. Another method's modes, and those with every moving H replaced by D, are matched by overlap, and left out where that is poor. Modes under 300 cm⁻¹ aren't given, nor the slab's own, nor most that are dark because like groups move out of phase. A band's coupling is the kinetic energy that the held neighbours would have as free masses, as a share of its own. It's stated from 4%, where the band is less sure, and the band is left out from 8%, or from 30% for a ligand's own motion. Some that are given still lie among the slab's own phonons, and would mix with them.", "assignments": "Our code makes the assignments, by each bond's share of the potential energy and the bends' kinetic energies. Shares are rough for bends, and for bonds in a ring or a bridge, so a name with a share under half is unsure too. “On” lists a group's bonded neighbours, and a dash says nothing of a bond's order. Symmetric and antisymmetric compare a bridge's bonds to like atoms, and otherwise the like bonds of the atom that is named first. A force constant is the Cartesian one between the bond's two atoms, along the bond, and not a valence one.", "intensities": "An intensity is the usual double-harmonic one, per mole of cells, for only the named directions of the field. The normal one is from the slope of the whole cell's dipole, so it includes the slab's screening, and is that for a field in the vacuum. That slope is found from the forces in fields of ±0.1 V/Å. The in-plane one sums both directions, from PBEsol's Born charges by perturbation theory, with no dipole correction. These are rough on so few k-points, and what their sum misses zero by is taken off the slab's own heavy atoms. No in-plane one is given for a structure with spin, a gap under 0.5 eV or Born charges that failed our checks, where a band that looks weak may be strong for a field along the surface.", "anharmonicity": "“With anharmonicity” is an estimate for stretches of H, which takes each bond as a Morse oscillator whose exponent is from DFT's forces at ±0.06 Å, with one exponent for all of a carbon's H. It's rough for hydrogen-bonded groups."}, "known_errors": ["Against 31 measured bands of groups on semiconductors, r²SCAN+rVV10's wavenumbers (with anharmonicity for stretches of H, and otherwise harmonic) are a median 0.6% off, or 12 cm⁻¹, with 12 too high. 30 are within 6%, and the worst is 7% off. Of 23 differences of 20 cm⁻¹ or more between like bands, 23 have the right sign, and their median error is 30%. That passed our marks, which were a median of 2.5%, nine in ten within 6%, four signs in five, and differences to 50%.", "Intensities weren't checked on surfaces. In 21 measured bands of 8 small gases, r²SCAN+rVV10's are a median 18% off, and lie between 0.7 and 1.6 times the measured ones, which are themselves unsure by 10 to 20%.", "On 10 structures, letting one more shell of atoms move moved the bands above 1200 cm⁻¹ by a median of under 0.1% (at most 0.9%), and moved or split the lower ones by a median 0.7% (at most 7.4%). The former's intensities of over 10 km/mol changed by a median of under 1% (at most 87%).", "On 10 structures, a cutoff of 800 eV with finer grids (or on a metal a finer k-mesh and semicore shells) moved the bands above 1200 cm⁻¹ by a median 0.4% (at most 0.9%), and moved or split the lower ones by a median 0.2% (at most 2.1%). The former's intensities of over 10 km/mol changed by a median 3% (at most 25%).", "Wavenumbers are unscaled, and are for this one structure at rest, with its periodic images moving in phase. Overtones, Fermi resonances, line widths, temperature, other conformers and sites, and coupling to groups that are held are all left out."], "before_the_step": {"moving_atoms": "Si₅H₅", "modes_given": "15 of 30", "bands": [{"assignment": "Si–H stretch of SiH on three Si", "at": "Si51 Si52 Si54 Si55 Si56", "modes": 5, "harmonic_per_cm": {"r²SCAN+rVV10": 2157, "rev-vdW-DF2": 2082, "PBEsol": 2097}, "range_per_cm": [2152, 2162], "by_field_per_cm": {"normal": 2161, "in_plane": 2153}, "with_anharmonicity_per_cm": 2076, "harmonic_with_D_per_cm": 1552, "bond_Å": {"r²SCAN+rVV10": 1.493, "rev-vdW-DF2": 1.505, "PBEsol": 1.506}, "force_constant_eV_per_Å2": 16.1}, {"assignment": "bend of SiH on three Si", "at": "Si51 Si52 Si54 Si55 Si56", "modes": 10, "harmonic_per_cm": {"r²SCAN+rVV10": 622, "rev-vdW-DF2": 595, "PBEsol": 585}, "range_per_cm": [598, 638], "harmonic_with_D_per_cm": 459, "normal_intensity_km_per_mol": {"r²SCAN+rVV10": 1.1, "rev-vdW-DF2": 1.0, "PBEsol": 0.7}}], "agreement": "rev-vdW-DF2's wavenumbers lie a mean 3.9% below r²SCAN+rVV10's. PBEsol's wavenumbers lie a mean 4.4% below r²SCAN+rVV10's.", "positions_Å": "Si51 2.21 0.51 13.69; Si52 4.93 3.23 13.69; Si54 -0.51 -2.21 13.69; Si55 -2.21 -0.51 13.69; Si56 0.51 2.21 13.69; H75 2.59 0.13 15.09; H76 5.31 2.85 15.09; H78 -0.13 -2.59 15.09; H79 -2.59 -0.13 15.09; H80 0.13 2.59 15.09"}, "after_the_step": {"moving_atoms": "MoSi₅H₄Cl₄", "modes_given": "16 of 42", "bands": [{"assignment": "Si–H stretch of SiH on three Si", "at": "Si51 Si52 Si54 Si56", "modes": 4, "harmonic_per_cm": {"r²SCAN+rVV10": 2182, "rev-vdW-DF2": 2106, "PBEsol": 2108}, "range_per_cm": [2178, 2183], "with_anharmonicity_per_cm": 2103, "harmonic_with_D_per_cm": 1570, "bond_Å": {"r²SCAN+rVV10": 1.488, "rev-vdW-DF2": 1.501, "PBEsol": 1.504}, "force_constant_eV_per_Å2": 16.4}, {"assignment": "bend of SiH on three Si", "at": "Si51 Si52 Si54 Si56", "modes": 8, "harmonic_per_cm": {"r²SCAN+rVV10": 628, "rev-vdW-DF2": 599, "PBEsol": 586}, "range_per_cm": [595, 651], "harmonic_with_D_per_cm": 463, "normal_intensity_km_per_mol": {"r²SCAN+rVV10": 1.3, "rev-vdW-DF2": 1.1, "PBEsol": 1.0}}, {"assignment": "antisymmetric Mo–Cl stretch of Cl on Mo", "at": "Cl85 Cl86", "modes": 1, "harmonic_per_cm": {"r²SCAN+rVV10": 422, "rev-vdW-DF2": 408, "PBEsol": 436}, "harmonic_with_D_per_cm": 422, "bond_Å": {"r²SCAN+rVV10": 2.246, "rev-vdW-DF2": 2.257, "PBEsol": 2.231}, "force_constant_eV_per_Å2": 13.6}, {"assignment": "symmetric Mo–Cl stretch of Cl on Mo", "at": "Cl84 Cl85 Cl86", "share_percent": 69, "mixed_with": "motion of the slab's own bonds (24%)", "coupling_percent": 9, "modes": 1, "harmonic_per_cm": {"r²SCAN+rVV10": 378, "rev-vdW-DF2": 366, "PBEsol": 378}, "harmonic_with_D_per_cm": 376, "bond_Å": {"r²SCAN+rVV10": 2.259, "rev-vdW-DF2": 2.269, "PBEsol": 2.242}, "force_constant_eV_per_Å2": 12.8}, {"assignment": "antisymmetric Mo–Cl stretch of Cl on Mo", "at": "Cl83 Cl84", "modes": 1, "harmonic_per_cm": {"r²SCAN+rVV10": 354, "rev-vdW-DF2": 346, "PBEsol": 365}, "harmonic_with_D_per_cm": 354, "normal_intensity_km_per_mol": {"r²SCAN+rVV10": 0.5, "rev-vdW-DF2": 0.2, "PBEsol": 0.0}, "bond_Å": {"r²SCAN+rVV10": 2.317, "rev-vdW-DF2": 2.324, "PBEsol": 2.289}, "force_constant_eV_per_Å2": 8.8}, {"assignment": "Mo–Cl stretch of Cl on Mo", "at": "Cl83 Cl84", "share_percent": 50, "mixed_with": "motion of the slab's own bonds (38%)", "coupling_percent": 17, "modes": 1, "harmonic_per_cm": {"r²SCAN+rVV10": 309, "rev-vdW-DF2": 301, "PBEsol": 297}, "harmonic_with_D_per_cm": 308, "normal_intensity_km_per_mol": {"r²SCAN+rVV10": 0.3, "rev-vdW-DF2": 0.0, "PBEsol": 0.1}, "bond_Å": {"r²SCAN+rVV10": 2.313, "rev-vdW-DF2": 2.321, "PBEsol": 2.288}, "force_constant_eV_per_Å2": 9.0}], "agreement": "rev-vdW-DF2's wavenumbers lie a mean 3.2% below r²SCAN+rVV10's, and it agrees on the order of 6 of 6 pairs of bands 20 to 200 cm⁻¹ apart. PBEsol's wavenumbers lie a mean 1.3% below r²SCAN+rVV10's, and it agrees on the order of 6 of 6 pairs of bands 20 to 200 cm⁻¹ apart.", "positions_Å": "Si51 2.22 0.52 13.71; Si52 -5.97 3.26 13.69; Si54 -0.47 -2.25 13.68; Si55 -2.20 -0.58 13.66; Si56 0.53 2.24 13.70; H75 2.60 0.15 15.10; H76 -5.62 2.96 15.11; H78 -0.13 -2.66 15.07; H80 0.17 2.70 15.06; Mo81 -2.73 0.32 15.93; Cl83 -4.96 0.22 15.27; Cl84 -0.46 0.13 16.34; Cl85 -2.73 2.56 16.01; Cl86 -3.15 -1.31 17.42"}, "difference_spectrum": {"about": "r²SCAN+rVV10's harmonic spectrum of the moving groups alone, after the step less before, for a field along the normal, with Gaussian lines 20 cm⁻¹ wide at half height. These are its largest peaks above 950 cm⁻¹ that come from the bands given, each as the km/mol of one line of the same height. A band that only shifts makes a loss beside a gain, though one of the two can be too low or too weak to be listed. Gases aren't included. Nor are any groups that were held, whose intensities can change by as much or more, as an adsorbate screens or turns them.", "peaks": [{"per_cm": 2185, "mostly": "Si–H stretch of SiH on three Si"}, {"per_cm": 2161, "mostly": "Si–H stretch of SiH on three Si"}], "held_groups": "By PBEsol's forces in fields of ±0.1 V/Å, and with each bond as a local mode, the held bonds' stretches' summed normal intensity goes from 41 to 14 km/mol for 3 Si–H."}, "notes": ["The runs after the step had spin. They started from the moments of our DFT code's search for the lowest electronic state, and r²SCAN+rVV10's held the total moment at 1 μB. No other state was tried in VASP.", "Each run's warm-up is at the atoms' fixed density, where VASP warns that the stress and forces aren't correct. Those forces aren't used."], "run_times": ["r²SCAN+rVV10 relaxation in VASP, after a rough warm-up in PBEsol, 2 runs (80 to 84 atoms): 353 to 2,230 s each on 32 vCPUs (AMD EPYC).", "r²SCAN+rVV10 force constants and dipole derivatives by finite differences in VASP, after a rough warm-up in PBEsol, 6 runs (80 to 84 atoms): 1,701 to 12,005 s each on 32 vCPUs (AMD EPYC, Intel Xeon).", "r²SCAN+rVV10 forces in two fields along the normal in VASP, after a rough warm-up in PBEsol, 2 runs (80 to 84 atoms): 317 to 1,765 s each on 32 vCPUs (AMD EPYC, Intel Xeon).", "rev-vdW-DF2 relaxation in VASP, after a rough warm-up in PBEsol, 2 runs (80 to 84 atoms): 439 to 3,099 s each on 16 vCPUs (AMD EPYC, Intel Xeon).", "rev-vdW-DF2 force constants and dipole derivatives by finite differences in VASP, after a rough warm-up in PBEsol, 4 runs (80 to 84 atoms): 1,225 to 10,836 s each on 16 vCPUs (AMD EPYC).", "rev-vdW-DF2 forces in two fields along the normal in VASP, after a rough warm-up in PBEsol, 2 runs (80 to 84 atoms): 817 to 1,637 s each on 16 vCPUs (AMD EPYC, Intel Xeon).", "PBEsol relaxation in VASP, after a rough warm-up in PBEsol, 2 runs (80 to 84 atoms): 270 to 3,257 s each on 16 vCPUs (AMD EPYC).", "PBEsol force constants and dipole derivatives by finite differences in VASP, after a rough warm-up in PBEsol, 4 runs (80 to 84 atoms): 782 to 10,115 s each on 16 vCPUs (AMD EPYC, Intel Xeon).", "PBEsol Born charges by perturbation theory in VASP, after a rough warm-up in PBEsol (80 atoms): 1,192 s on 16 vCPUs (Intel Xeon).", "PBEsol forces in two fields along the normal in VASP, after a rough warm-up in PBEsol, 2 runs (80 to 84 atoms): 228 to 1,339 s each on 16 vCPUs (AMD EPYC)."]}